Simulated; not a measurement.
{"formula": "In2Ti2O7", "space_group": "C2/m", "property": "point defect", "of": {"defect": "interstitial In"}, "method": {"name": "r²SCAN supercell at one k-point, searched from several starting structures in PBEsol, corrected for its size, and set against HSE06's band edges", "program": "VASP 6.6.1, with our DFT code for the band edges and the permittivity, and pydefect 0.10.1 for the correction"}, "notes": ["Charges from +3 to −1 were calculated, in a supercell of 66 atoms whose images lie 10.4 Å apart. There, at one mean-value k-point, away from Γ, VASP relaxed 14 defect structures with PBEsol, and then, with r²SCAN, the best at each charge that the defect held. A relaxation stops, often at its first step in the second functional, once it is predicted to gain under 4 meV more in the first or 8 meV in the second, and that gain is counted. One that runs out of steps may have up to 50 meV left. The size correction (after Kumagai and Oba) uses a static permittivity of 10.6 to 18.1 by axis.", "The remaining notes are on the crystal's structure and ground state.", "In a wide-gap oxide of Ti, V, Nb, Ta, Mo or W, the gap in r²SCAN is typically 0 to 15% below the measured edge of absorption, by our tests."], "structure": {"cell": {"a": 6.493, "b": 9.064, "c": 5.208, "beta": 100.72}, "sites": [["In", "4g", 0, 0.3117, 0], ["Ti", "4i", 0.2501, 0, 0.3994], ["O", "2c", 0, 0, 0.5], ["O", "4i", 0.429, 0, 0.7271], ["O", "8j", 0.2322, 0.1699, 0.2062]], "relaxed_in": "r²SCAN", "starting_structure": "a calculated one, made by putting other elements into a structure from the Materials Project or the Crystallography Open Database and relaxing it with the learned potential PET-OMat"}, "values": {"host_band_gap_eV": 4.86, "stable_charges": [3, 1, 0, -1], "transition_levels": [{"charges": "+3/+1", "above_valence_band_eV": 3.32, "below_conduction_band_eV": 1.55}, {"charges": "+1/0", "above_valence_band_eV": 4.17, "below_conduction_band_eV": 0.69}, {"charges": "0/-1", "above_valence_band_eV": 4.2, "below_conduction_band_eV": 0.66}], "formation_energy_with_fermi_level_at_valence_band_top_eV": {"+3": -6.94, "+2": -3.36, "+1": -0.3, "0": 3.86, "-1": 8.07}, "formation_energy_with_fermi_level_in_mid_gap_eV": 0.36, "growth_for_these_energies": {"favours_the_defect": "most", "chemical_potentials_from_elements_at_0_K_eV": {"In": -0.03}, "in_equilibrium_with": ["the phases into which the crystal would decompose, in its place", "solid In₂O₃ from the Materials Project", "solid InO from Alexandria"]}, "opposite_growth": {"chemical_potentials_from_elements_at_0_K_eV": {"In": -2.98}, "in_equilibrium_with": ["the phases into which the crystal would decompose, in its place", "O₂ gas at 1000 K and 1 bar", "solid In₂O₃ from the Materials Project"], "adds_to_formation_energy_eV": 2.95}, "unpaired_electrons": {"+3": 0, "+1": 0, "0": 1, "-1": 0}, "capture_of_a_carrier": {"charge_before": 1, "captures": "hole", "zero_phonon_line_eV": 3.06, "relaxation_energy_eV": 1.03, "mean_phonon_energy_meV": 47, "huang_rhys_factor": 21.8, "classical_barrier_to_nonradiative_capture_eV": 1.0, "emission_peak_if_radiative_eV": 2.03, "emission_width_at_300_K_eV": 0.61}}, "ground_state": {"method": "r²SCAN", "program": "our DFT code", "energy_above_hull_meV_per_atom": 33, "magnetic_order": "none"}, "notes_on_the_results": {"notes": ["Aligned by the mean electrostatic potential, HSE06's valence-band top lies 0.67 eV below r²SCAN's, and its conduction-band bottom 0.39 eV above r²SCAN's, whose gap is 3.80 eV with the supercell's settings. Unless it is said below, a deep level stays put while those edges move, so its depth changes by that edge's shift.", "The level (+3/+1) takes more than one electron at once (negative U), and there the charge +2 lies 0.26 eV higher.", "At a charge of +3, it has 5 O at 2.11 to 2.20 Å. At a charge of +1, it has 5 O at 2.28 to 2.62 Å and 1 In at 2.73 Å. At a charge of 0, with one unpaired electron and 56% of the atoms' spin on one Ti, it has 4 O at 2.20 to 2.46 Å, and one O atom has moved 0.9 Å away from it. At a charge of −1, it has 5 O at 2.31 to 2.76 Å and 1 In at 2.67 Å, and one O atom has moved 1.0 Å away from it.", "These energies put the crystal 33 meV per atom above its competing phases of other formulas, so it is taken as level with them, which narrows the chemical potentials' range or fixes them. From its element at 0 K, whatever else that would form, it costs 0.03 eV less.", "At a charge of +1 the defect can capture a hole from the valence-band top, which frees 3.06 eV. The atoms then move, by 5.4 amu^½ Å in mass-weighted distance, and give 1.03 eV to phonons, so the emission peaks at 2.03 eV. Of that relaxation, 0.32 eV is the correction for the cell's size, mostly for the ions' polarisation beyond it. The motion and its forces are only those within the cell. By the forces that set off that motion, the phonons' mean energy is 47 meV, and so the Huang–Rhys factor is 22. That makes the band 0.52 eV wide at half its height in the cold, and 0.61 eV at 300 K. The two states' parabolas cross 1.00 eV up, which is the classical barrier to capture without light. Any error in HSE06's gap passes into these energies. This capture is at the level (+2/+1), 3.06 eV above the valence-band top and 1.80 eV below the conduction-band bottom. That isn't among the levels above, since the state at a charge of +2 misses being stable by 0.26 eV where it comes nearest. In that state, with one unpaired electron and 30% of the atoms' spin on one In, it has 5 O at 2.19 to 2.31 Å. Stiff modes rule the phonons' mean energy, so the Huang–Rhys factor is a lower bound. The hole is taken from its band's edge, though by this method it first traps itself in this crystal, by 0.47 eV, which would lower the zero-phonon line by as much. In our tests in GaN, this method's emission peaks were 0.15 to 0.9 eV too low.", "O₂ is taken as no richer than at 1000 K and 1 bar, and all else is at 0 K. With the Fermi level less than 2.31 eV above the valence-band top its energy is below zero, so it would form until it had pushed the Fermi level back.", "The size correction reaches 2.2 eV, so the energy at a charge of +3 is less sure. The charge 0 is stable by only 0.02 eV, which is within this method's error, so it may not be stable at all. Each charge's spin was chosen at a k-point that splits degenerate levels, and in PBEsol unless another came close there, so a higher one may be the true one. Only its likeliest places were calculated, so a lower one may have been missed. Only the nearest neighbours are listed, so longer bonds may be left out. In such a compound of Ti, HSE06's gap may be too wide as well as too narrow, and the levels' depths err with it. The edges' error also passes into the formation energies of charged states, and of those with a shallow or localised carrier."], "on_the_method": {"known_error": "This sort of defect wasn't checked systematically, but donors' levels deeper than 0.1 eV were 0.4 eV from measured ones on average, and anion vacancies' 0.6 eV; formation energies were 0.5 eV off for Schottky and Frenkel pairs, nearly all in halides, and a like calculation of neutral oxygen vacancies was 0.8 eV off."}}, "run_times": {"this_property": ["Our DFT code, r²SCAN single point (11 atoms, 64 k-points): 7 s on 4 vCPUs (AMD EPYC).", "Our DFT code, HSE06 single point with band energies (11 atoms, 36 k-points, bands at 5 k-points): 35 s on 16 vCPUs (AMD EPYC).", "Our DFT code, r²SCAN single point with band energies (11 atoms, 144 k-points, bands at 4 k-points): 9 s on 4 vCPUs (AMD EPYC).", "Our DFT code, r²SCAN DFPT Γ-point phonons, permittivity and Born charges with their ground state (11 atoms, 64 k-points, further k-points of its own for the field's response): 20 s on 16 vCPUs (AMD EPYC).", "pydefect, finite-size charge corrections, 17 runs: 2 to 3 s each on 4 vCPUs (AMD EPYC), summing to 39 s.", "Its runs, timed or not, include those on the perfect crystal, and any on an element, but not those behind its hull of competing phases."]}}